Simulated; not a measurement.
{"material": "amorphous Ge₂₄Te₄₄S₃₂", "nominal_atomic_percent": {"Ge": 24.0, "S": 32.0, "Te": 44.0}, "how_its_cells_were_made": "A learned potential (a NEP) cooled 6 melts of about 100 atoms (starting temperature 1200 K) at 0.7 K/ps, under 0.3 GPa, and another, PET-MAD, annealed them. VASP, in r²SCAN+rVV10 without spin, then relaxed each glass's atoms and volume at 0 K. The melts were cooled under a load, which was chosen to bring six trial glasses near their measured densities. So fast a quench leaves more disorder than a real glass has, and the composition may really crystallise or unmix.", "caution": "Some of these results are doubtful; see the notes after them.", "cells": 6, "density": {"method": "The volume that VASP's r²SCAN+rVV10 gave after the learned potential's quench.", "known_error": "It was about 4% under the measured density in 32 chalcogenide glasses and films.", "g_per_cm3": 4.39}, "thermal_conductivity": {"method": "Calculated by the harmonic theory of Allen and Feldman, in r²SCAN+rVV10 without spin, by our plane-wave PAW DFT code. That relaxed each cell's atoms again at its volume, to 0.003 eV/Å, and found its force constants by perturbation theory, at 300 eV and Γ. They were interpolated to 4×4×4 wavevectors, with the long-ranged forces of the Born charges. Those forces are left out in cells 2, 5 and 6, and the levels there are smeared by 0.05 eV. A mode's diffusivity sums its couplings to the others by the heat flux, and we gave that sum's delta function a Gaussian's standard deviation of 0.4 to 0.43 meV, which is four spacings of the lower half of the modes. The modes have Bose–Einstein statistics, and the structure is frozen at every temperature. Anharmonicity, the long free paths of sound waves, any electrons' heat and a film's interfaces are left out.", "known_error": "It usually reads low, and it failed its check on changes. For about 35 chalcogenide glasses and films at room temperature, it gave a median of about 0.75 of the measured value, and 0.6 to 1.15 for eight in ten. Most bulk selenides read about 0.7, as did Ge₂Sb₂Te₅, the best-measured film, while one laboratory's films and two Te-rich glasses mostly read high. It followed the changes among bulk Ge–Ga–Se glasses, but among like tellurides it did worse than assuming none. Other temperatures are unchecked, and many such glasses soften or crystallise below 600 K.", "numerical_tests": "In tests on about ten chalcogenide cells, another k-point moved the value at 300 K by up to 4%, and the recommended 500 eV by about 1% at most. Leaving out the Born charges' forces lowered it by 2 to 6%. VASP's force constants, with our own sum, gave 7% more in one cell. Twice the atoms moved GeSe₂'s by −1 ± 3%.", "cautions": ["Some of these results are doubtful; see the notes after them."], "at_300_k_w_per_m_k": 0.133, "its_standard_error_over_the_cells": 0.003, "by_cell_at_300_k_w_per_m_k": {"1": 0.122, "2": 0.124, "3": 0.132, "4": 0.138, "5": 0.139, "6": 0.141}, "thermal_diffusivity_at_300_k_mm2_per_s": 0.109, "by_temperature_w_per_m_k": {"100 K": 0.12, "150 K": 0.127, "200 K": 0.13, "250 K": 0.132, "300 K": 0.133, "400 K": 0.134, "500 K": 0.135, "600 K": 0.135}, "notes_on_the_results": {"cautions": ["In cell 2, some interpolated modes away from Γ are imaginary, and are left out.", "Cell 2: Its response to a field was very uneven, or off by over 10% by the program's estimate, so it was run again without the field.", "Cell 5: Its response to a field was very uneven, or off by over 10% by the program's estimate, so it was run again without the field."]}}, "minimum_thermal_conductivity": {"method": "Cahill and Pohl's formula, for comparison, with the speeds of sound from Voigt's averages of VASP's r²SCAN+rVV10 elastic constants. For those a learned potential proposed how the ions follow a strain.", "known_error": "It reads high. For about 35 chalcogenides, the value at 300 K was a median 1.3 times the measured one, and 1.1 to 2.1 for eight in ten. Such cells' Young's moduli average about 14% under the measured ones, so the speeds are probably a little low.", "longitudinal_and_transverse_speeds_km_per_s": [2.36, 1.31], "at_300_k_w_per_m_k": 0.27, "at_high_temperature_w_per_m_k": 0.28}, "thermodynamics": {"method": "Our harmonic sums over the same r²SCAN+rVV10 modes of our DFT code, at constant volume.", "known_error": "They weren't checked against measurements. They leave out anharmonicity, expansion, the glass transition and the configurational entropy.", "heat_capacity_j_per_g_k": {"100 K": 0.198, "150 K": 0.236, "200 K": 0.257, "250 K": 0.269, "300 K": 0.277, "400 K": 0.285, "500 K": 0.29, "600 K": 0.292}, "vibrational_entropy_at_300_k_j_per_k_and_mole_of_atoms": 40.3, "zero_point_energy_mev_per_atom": 29.9}, "vibrations": {"method": "Our sums over the same harmonic r²SCAN+rVV10 modes and Allen–Feldman diffusivities of our DFT code, with the cells pooled. A participation ratio is 1 where all atoms share a mode's energy equally.", "known_error": "They weren't checked against measurements. In four cells of various glasses, VASP's wavenumbers agreed within about 5 cm⁻¹ (root mean square). So small a cell describes the lowest band poorly, and overstates a localised mode's participation ratio.", "columns": ["per cent of the modes", "their mean diffusivity in mm²/s", "per cent of the conductivity at 300 K", "their mean participation ratio at Γ", "per cent of the infrared intensity at Γ, by the Born charges of cells 1, 3 and 4"], "by_wavenumber_per_cm": {"0 to 50": [17.1, 0.285, 47.8, 0.33, 2.1], "50 to 100": [24.5, 0.143, 34.2, 0.37, 5.8], "100 to 150": [15.5, 0.06, 8.9, 0.24, 9.0], "150 to 200": [14.8, 0.033, 4.5, 0.16, 7.0], "200 to 250": [6.6, 0.014, 0.8, 0.07, 6.0], "250 to 300": [1.2, 0.005, 0.0, 0.03, 2.6], "300 to 350": [6.6, 0.021, 1.1, 0.09, 23.6], "350 to 400": [10.0, 0.03, 2.3, 0.12, 35.5], "400 to 450": [3.7, 0.013, 0.4, 0.09, 8.4]}}, "dielectric_response": {"method": "Perturbation theory in r²SCAN+rVV10 by our DFT code, on one shifted k-point, with the ions' part from the harmonic modes at Γ. One soft mode can dominate that part in a cell, so these are medians over cells 1, 3 and 4.", "known_error": "These weren't checked against measurements, and defect levels in a quenched cell's gap can inflate them. In 99 chalcogenide cells the electronic constant was a median 6% above that of a method in VASP, and the static one 9%. In cells 3 and 4, the program warned that the k-points may be too few for this response.", "electronic_dielectric_constant": 9.59, "static_dielectric_constant": 15.0, "mean_born_charges_e": {"Ge": 2.61, "S": -1.72, "Te": -0.2}}, "notes_on_the_results": {"caution": ["Some or all of this glass's cells have partly unmixed, into domains about as wide as a cell. So the values can depend on the cell's size, and needn't be a uniform glass's. "]}, "run_times": ["r²SCAN+rVV10 relaxation, perturbation theory with a field and Allen–Feldman sums in our DFT code, 5 runs (100 atoms): 858 to 1,052 s each on 16 vCPUs (AMD EPYC).", "r²SCAN+rVV10 relaxation, perturbation theory and Allen–Feldman sums in our DFT code, 3 runs (100 atoms): 708 to 844 s each on 16 vCPUs (AMD EPYC)."]}